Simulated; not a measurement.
{"formula": "C14H11IN2S", "space_group": "P-1", "property": "orbital make-up of the electronic states", "method": {"name": "r²SCAN+rVV10, with Löwdin's projections of the states", "program": "our DFT code", "known_error": "In our tests on 61 crystals, our DFT code and VASP agreed within 0.05 eV on a centre and 1 point on a share nine times in ten, but another choice of orbitals often changes a share by 10 to 60% of itself, and typically moves a centre by 0.1 eV, or by 0.3 for an early metal's d and 0.7 for a metal's p."}, "notes": ["Our DFT code projects the states on free atoms' orbitals, made orthogonal by Löwdin's method, and our own script averages over energy, so counts and shares are approximate.", "A shell's centre is the mean energy of the middle 80% of its filled states, over all its element's atoms, and its marks are the means around their 10% and 90% points. Its count includes its share of the bonds, so a formally empty shell has one too.", "Energies are from the valence-band top, and states are counted down to −12 eV. A shell may have gaps between its marks, so its centre is a mean and needn't be a level. Weight in a distant band can pull a mark far out, and the centre too.", "The shares of the highest filled and the lowest empty state are means over any states that are degenerate with them. Those within 0.3 eV can differ, since a flatter band nearby can outweigh that state.", "The rest of the states lies in shells that aren't named, such as most elements' outer s, or in no orbital, as between the atoms.", "These states are calculated without spin–orbit coupling, which would split I 5p.", "The remaining notes are on the crystal's structure and ground state.", "In a crystal of molecules, the gap in r²SCAN+rVV10 was typically 35 to 45% narrower than by G₀W₀ in our tests."], "caution": "Some of these results are doubtful; see the notes after them.", "values": {"filled_shells": {"C 2p": {"electrons_per_atom": 2.8, "centre_eV": -5.16, "lower_mark_eV": -9.6, "upper_mark_eV": -1.2}, "H 1s": {"electrons_per_atom": 0.7, "centre_eV": -6.0, "lower_mark_eV": -9.9, "upper_mark_eV": -3.4}, "N 2p": {"electrons_per_atom": 3.3, "centre_eV": -5.01, "lower_mark_eV": -10.0, "upper_mark_eV": -1.2}, "S 3p": {"electrons_per_atom": 3.9, "centre_eV": -2.78, "lower_mark_eV": -6.4, "upper_mark_eV": -0.6}, "I 5p": {"electrons_per_atom": 4.9, "centre_eV": -2.28, "lower_mark_eV": -4.9, "upper_mark_eV": -1.1}}, "shares_within_0.3_eV_of_the_valence_band_top_percent": {"C 2p": 78, "N 2p": 11, "S 3p": 5, "I 5p": 3, "H 1s": 1, "the rest": 3}, "shares_within_0.3_eV_of_the_conduction_band_bottom_percent": {"C 2p": 85, "N 2p": 7, "I 5p": 1, "H 1s": 1, "the rest": 6}, "shares_of_the_highest_filled_state_percent": {"C 2p": 84, "S 3p": 6, "N 2p": 5, "I 5p": 2, "H 1s": 1, "the rest": 3}, "shares_of_the_lowest_empty_state_percent": {"C 2p": 85, "N 2p": 7, "H 1s": 1, "the rest": 7}}, "structure": {"cell": {"a": 7.645, "b": 8.108, "c": 11.041, "alpha": 92, "beta": 95.41, "gamma": 109.53}, "sites": [["C", "2i", 0.0266, 0.2113, 0.3668], ["C", "2i", 0.0185, 0.783, 0.8523], ["C", "2i", 0.0184, 0.7128, 0.2017], ["C", "2i", 0.0797, 0.2902, 0.26], ["C", "2i", 0.1263, 0.943, 0.6393], ["C", "2i", 0.1721, 0.9383, 0.8593], ["C", "2i", 0.2246, 0.017, 0.7513], ["C", "2i", 0.2717, 0.0273, 0.9756], ["C", "2i", 0.2886, 0.9591, 0.0892], ["C", "2i", 0.4056, 0.5701, 0.7218], ["C", "2i", 0.4334, 0.2504, 0.098], ["C", "2i", 0.4414, 0.1177, 0.2896], ["C", "2i", 0.4575, 0.7209, 0.655], ["C", "2i", 0.4611, 0.5844, 0.8447], ["H", "2i", 0.0269, 0.2785, 0.0653], ["H", "2i", 0.0227, 0.4208, 0.7696], ["H", "2i", 0.0399, 0.805, 0.2805], ["H", "2i", 0.0901, 0.2748, 0.8652], ["H", "2i", 0.1043, 0.2701, 0.454], ["H", "2i", 0.17, 1.0053, 0.5566], ["H", "2i", 0.2012, 0.4082, 0.2636], ["H", "2i", 0.3434, 0.1376, 0.757], ["H", "2i", 0.3246, 0.4437, 0.6759], ["H", "2i", 0.3986, -0.0024, 0.3356], ["H", "2i", 0.4258, 0.4695, 0.8974], ["N", "2i", 0.3612, 0.2041, 0.9825], ["N", "2i", 0.391, 0.1048, 0.1673], ["S", "2i", 0.2349, 0.7468, 0.1345], ["I", "2i", 0.3838, 0.6993, 0.4664]], "relaxed_in": "r²SCAN+rVV10", "starting_structure": "a measured one from the Crystallography Open Database"}, "ground_state": {"method": "r²SCAN+rVV10", "program": "our DFT code", "energy_above_hull_meV_per_atom": 249, "magnetic_order": "none"}, "notes_on_the_results": {"notes": ["What a shell has below the lowest energy that is counted, as in the 2s bands of N, O and F, is left out, so its count can be short. That limit may run through a band here, so the marks and centres of N 2p may depend on it.", "The remaining notes are on the crystal's structure and ground state.", "Its volume ends 6% smaller than in the measured structure from which it began. The calculation leaves out thermal and zero-point expansion."]}, "run_times": {"this_property": ["Our DFT code, r²SCAN+rVV10 single point with density of states (58 atoms, 48 k-points, 320-point k-mesh for the density of states): 2.3 min on 16 vCPUs (AMD EPYC)."]}}